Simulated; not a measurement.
{"formula": "Rb2AmP4O12", "space_group": "I-4", "property": "effective masses", "method": {"name": "r²SCAN without spin–orbit coupling or phonons, as the bare bands' conductivity masses, averaged over each edge's carriers at 300 K", "program": "The DFT code and BoltzTraP2 26.3.1"}, "notes": ["A carrier's mass is the harmonic mean over directions.", "The distance to the next band is the least at one k-point, among the states within 0.1 eV of the edge.", "A density-of-states mass is that of one band with both spins which would hold as many carriers.", "The moments are held in their order, which a real crystal may have lost at 300 K. Another order, even of nearly the same energy, can halve or double a heavy mass.", "Values are capped at 50 mₑ. A heavier mass is only rough, and the interpolation's noise can make it far too light.", "In reality an actinide's 5f bands are much changed by spin–orbit coupling and by correlation, which are left out, so the figures for any edge that is made of them are only a rough guide.", "The remaining notes are on the crystal's structure and ground state.", "Nearly all the compounds of Am from which the hull is built are copies of like elements' compounds, so a missing competing phase is likelier than usual.", "A partly filled 5f shell has several states in r²SCAN, and a calculation can end in one that is up to 0.1 eV per atom above the lowest, with another gap and another ranking of the magnetic orders. In our tests against measurement, r²SCAN bound trivalent americium too weakly, by about 0.8 eV for each Am atom, and tetravalent by 0.4. So it can make americium divalent where it really isn't.", "The ground state's moments on americium are the spins alone, without the orbital moments that spin–orbit coupling brings. In trivalent americium, the usual kind, the orbital moment cancels the spin, so americium may really have no moment.", "r²SCAN puts the filled 5f levels of americium too high and the empty ones too low, so the real gap may be much wider than r²SCAN's, as it was by 1.5 to 2 eV in our tests of three dioxides.", "The ground state's two gaps alone don't show whether spin–orbit coupling has inverted the bands.", "With spin–orbit coupling a gap in r²SCAN is usually too narrow, unless the bands are inverted, so it needn't be nearer the real one than the gap without.", "r²SCAN can choose the wrong magnetic order, or give one to a crystal that really has none."], "caution": "Some of these results are doubtful; see the notes after them.", "values": {"electron_mass_mₑ": 0.5, "electron_masses_by_direction_mₑ": {"in the ab plane": 0.49, "along c": 0.53}, "electron_density_of_states_mass_mₑ": 0.32, "effective_density_of_conduction_states_at_300_K_per_cm3": 4.5e+18, "conduction_bottom_at": "Γ", "distance_to_the_next_conduction_band_of_its_spin_eV": 1.36, "distance_to_the_conduction_bottom_of_the_other_spin_eV": 0.11, "hole_mass_mₑ": "over 50", "hole_masses_by_direction_mₑ": {"in the ab plane": "over 50", "along c": "over 50"}, "hole_density_of_states_mass_mₑ": 19, "effective_density_of_valence_states_at_300_K_per_cm3": 2e+21, "valence_top_at": "Γ", "distance_to_the_next_valence_band_of_its_spin_eV": 0.04, "distance_to_the_valence_top_of_the_other_spin_eV": "over 3"}, "structure": {"cell": {"a": 7.591, "c": 10.359}, "sites": [["Rb", "4e", 0, 0, 0.1729], ["Am", "2c", 0, 0.5, 0.25], ["P", "8g", 0.157, 0.2142, 0.5311], ["O", "8g", 0.0501, 0.8093, 0.5652], ["O", "8g", 0.1224, 0.6863, 0.0444], ["O", "8g", 0.1859, 0.7498, 0.3439]], "relaxed_in": "r²SCAN", "starting_structure": "a guess, made by putting other elements into another crystal's structure, with its cell estimated from like compounds, by learned potentials and a fit to DFT's volumes"}, "ground_state": {"method": "r²SCAN", "program": "dft", "energy_above_hull_meV_per_atom": 42, "magnetic_order": "ferromagnetic", "kind_of_order_is_decided_in_this_method": false}, "notes_on_the_results": {"notes": ["Spin–orbit coupling, which is left out, takes much of r²SCAN's gap, so the real masses may be far from these, and even several times lighter.", "Holes, whose edge lies at Γ: 150 mₑ in the ab plane and 95 along c, with a harmonic mean of 120. Their density-of-states mass, that of one band with both spins which would hold as many carriers as all their valleys do, is 18.8 mₑ. At the edge's own wavevector, the next band of its spin lies 0.09 eV lower. Among the states within 0.1 eV of the edge, that vertical distance falls to about 0.04 eV. The other spin's edge lies about 5.66 eV lower.", "The gap of these bands, 0.70 eV, is well under HSE06's, 2.05, so their edges may be other states than the real ones, or have other shapes.", "The remaining notes are on the crystal's structure and ground state.", "The magnetic order is undecided, since the lowest states are too close to rank with confidence. The spins lie 7.5 Å or more apart and hardly couple, so they would be paramagnetic at all but the lowest temperatures.", "The gap depends on the order: in r²SCAN and on the same k-points, another state, with opposed spins and no net moment, has a gap that is 0.06 eV wider."], "on_the_method": {"known_error": "We have no test on magnets or on bands as narrow as its holes', whose masses depend strongly on the functional, and whose real carriers often hop as small polarons."}}, "run_times": {"this_property": ["r²SCAN single point with band energies, 6 runs (19 atoms, 128 k-points, spin-polarised): from 33 s (bands at 75 k-points) to 3.6 min (bands at 320 k-points) on 16 vCPUs, summing to 9.2 min.", "BoltzTraP2, band interpolation and Boltzmann transport (19 atoms, 9 bands, 141 irreducible k-points): 4 s on 4 vCPUs (AMD EPYC).", "Together these used 2.5 vCPU-hours."]}}